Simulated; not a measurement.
{"formula": "Ca2Ni3PdAs4", "space_group": "P-4m2", "property": "plasma frequency and Fermi velocity", "method": {"name": "r²SCAN", "program": "The DFT code and BoltzTraP2 26.3.1", "known_error": "In our tests on 28 metals, its plasma frequencies missed the measured ones by 13% in the median and were mostly too high, most of all in the magnets Fe and FeSn, at 1.7 and 2.6 times the measured."}, "notes": ["BoltzTraP2 interpolated the bands from 765 irreducible k-points. The sums over the Fermi surface are at 300 K, without spin–orbit coupling. The plasma frequency is Drude's, unscreened. All electrons are taken to have one mean free path λ, which isn't calculated. Correlations that make electrons heavier are left out."], "values": {"plasma_frequency_eV": 3.82, "rms_fermi_velocity_1e5_m_per_s": 4.28, "resistivity_times_mean_free_path_1e-16_ohm_m2": 16.1, "lowest_plasma_frequency_eV": 3.33, "highest_plasma_frequency_eV": 4.04, "resistivity_times_mean_free_path_along_best_axis_1e-16_ohm_m2": 14.5, "resistivity_times_mean_free_path_along_worst_axis_1e-16_ohm_m2": 20.9}, "structure": {"cell": {"a": 4.185, "c": 9.61}, "sites": [["Ca", "2g", 0, 0.5, 0.2531], ["Ni", "1a", 0, 0, 0], ["Ni", "2g", 0, 0.5, 0.6166], ["Pd", "1b", 0.5, 0.5, 0], ["As", "1c", 0.5, 0.5, 0.5], ["As", "1d", 0, 0, 0.5], ["As", "2g", 0, 0.5, 0.8581]], "relaxed_in": "r²SCAN", "starting_structure": "a calculated one from the Alexandria database"}, "ground_state": {"method": "r²SCAN", "program": "dft", "energy_above_hull_meV_per_atom": 10, "magnetic_order": "none"}, "notes_on_the_results": {"notes": ["The plasma frequency is 4.04 eV in the ab plane and 3.33 along c, with a root mean square of 3.82. On their own k-mesh, these sums have 0.51 states per eV and atom at the Fermi level.", "The resistivity times λ is 14.5 × 10⁻¹⁶ Ω m² in the ab plane and 20.9 along c, with a harmonic mean of 16.1."]}, "run_times": {"this_property": ["r²SCAN single point with band energies (10 atoms, 256 k-points, bands at 56 k-points): 28 s on 4 vCPUs (AMD EPYC).", "r²SCAN single point with band energies, 6 runs (10 atoms, 256 k-points): from 17 s (bands at 126 k-points) to 41 s (bands at 312 k-points) on 16 vCPUs, summing to 2.8 min.", "BoltzTraP2, band interpolation and Boltzmann transport, 4 runs (10 atoms, 6 bands): from 3 s (56 irreducible k-points) to 9 s (765 irreducible k-points) on 4 vCPUs (AMD EPYC), summing to 21 s.", "Together these used 48 vCPU-minutes."]}}